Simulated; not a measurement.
{"formula": "LaSF", "space_group": "P4/nmm", "property": "vacancy", "of": {"defect": "La vacancy", "charge": 0}, "method": {"name": "r²SCAN supercell, relaxed in a fixed cell", "program": "dft", "known_error": "In 25 pure metals the vacancy's energy was 0.3 eV from the measured one on average and up to 1.1 eV off, and five vacancies other than O's in compounds with a gap were 0.2 to 1.1 eV too low; no alloy or metallic compound was checked, and of magnetic compounds only two oxides, whose O vacancies were 0.3 and 0.9 eV too high."}, "notes": ["Only the neutral defect was calculated, though in a crystal with a gap a charged one may cost less.", "The remaining notes are on the crystal's structure and ground state.", "The gap in r²SCAN is typically 20 to 30% too narrow, by our tests."], "caution": "The crystal's structure or ground state is in some doubt; see the notes after the results.", "values": {"formation_energy_with_its_atom_put_in_its_element_eV": null, "element_as": null, "change_of_net_moment_muB": null}, "structure": {"origin_choice": 2, "cell": {"a": 4.055, "c": 6.972}, "sites": [["La", "2c", 0.25, 0.25, 0.2299], ["S", "2c", 0.25, 0.25, 0.6517], ["F", "2a", 0.75, 0.25, 0]], "relaxed_in": "r²SCAN", "starting_structure": "a measured one from the Crystallography Open Database"}, "ground_state": {"method": "r²SCAN", "program": "dft", "energy_above_hull_meV_per_atom": 0, "magnetic_order": "none"}, "notes_on_the_results": {"notes": ["Its energy isn't settled. One La lies 7.2 Å away, about as far as the supercell reaches, yet its bond to one F, which is 4.8 Å from the defect, goes from 2.58 to 2.84 Å. So the distortion may be that of the defect and its copies together, and a lone one's may differ. It changes the moments of atoms over 5.0 Å away by up to 0.3 μB, so either its own holes or electrons have settled far from it, or the whole supercell has turned magnetic. In a supercell of 60 atoms that repeats every 11.4 Å, the calculation gave 9.78 eV for the vacancy, against double hcp La (space group P6_3/mmc). The cell's net moment changed by 1.00 μB. A lone vacancy's energy in this crystal may be very different, so nothing here counts as a value. A learned potential (PET-OMat) gave DFT its first guess. Seven further starting structures for DFT had a new bond between two of the vacancy's anions, or one anion moved into the empty site. Those gave no clearly lower form.", "The remaining notes are on the crystal's structure and ground state.", "Learned potentials relaxed some other structures of this formula and put them higher, and DFT didn't calculate them, so one may still be lower."]}, "run_times": {"this_property": ["The learned potential PET-OMat, relaxations of a supercell with a vacancy (59 atoms, 1 defect position): 27 s on 16 vCPUs (Intel Xeon).", "r²SCAN relaxation in a fixed cell, 19 runs (4 k-points): from 12 s (60 atoms, 5 steps) to 1.9 min (59 atoms, spin-polarised, 13 steps) on 16 vCPUs, summing to 16 min.", "r²SCAN single point, 21 runs (59 atoms, spin-polarised): from 13 s to 49 s (both of those: 4 k-points) on 16 vCPUs, summing to 10 min.", "r²SCAN single point, 4 runs: from 2 s (6 atoms, 40 k-points) to 41 s (59 atoms, 4 k-points, spin-polarised) on 4 vCPUs (AMD EPYC), summing to 86 s.", "Together these used 7.1 vCPU-hours.", "Its runs, timed or not, include those on the perfect crystal, but not any shared ones behind its element's energy."]}}